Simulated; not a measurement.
{"formula": "Sc3SnB", "space_group": "Pm-3m", "property": "surface energy and work function", "of": {"face": "(1 1 1)", "terminations": ["B, with Sc3Sn at 1.34 Å beneath it as cut", "Sc3Sn, with B at 1.34 Å beneath it as cut"]}, "method": {"name": "r²SCAN on a slab", "program": "dft", "known_error": "In our r²SCAN tests, work functions were 0.2 eV too low on average and up to 0.7 (37 faces of 16 crystals), and five elements' mean surface energies within 21% of measurement; compounds' are untested."}, "notes": ["The surface stress is rough: in our test on one face of a metal, it went from 0.8 to 1.9 N/m with the mesh and the thickness.", "The cut breaks 16.0 Sc–Sc (3.29 Å), 16.0 Sc–Sn (3.29 Å) and 8.0 Sc–B (2.32 Å) bonds per nm², for the two new faces together.", "The slab's two sides differ, so its energy and stress are their means, and any pair of numbers is in the order of the terminations.", "The slab is bare and stoichiometric. A learned potential (PET-OMat) chose its cut and starting positions, from which r²SCAN relaxed it, with its middle held. A reconstruction may have been missed, and no other thickness was tried.", "The values leave out spin–orbit coupling."], "caution": "The crystal's structure or ground state is in some doubt; see the notes after the results.", "values": {"mean_surface_energy_J_per_m2": 1.96, "work_function_eV": [4.85, 3.42], "mean_tensile_surface_stress_averaged_over_directions_N_per_m": 0.9, "outer_atoms_move_out_from_slab_middle_A": [{"B": -0.06}, {"Sc": -0.08, "Sn": -0.05}]}, "structure": {"cell": {"a": 4.647}, "sites": [["Sc", "3c", 0, 0.5, 0.5], ["Sn", "1a", 0, 0, 0], ["B", "1b", 0.5, 0.5, 0.5]], "relaxed_in": "r²SCAN", "starting_structure": "a measured one from the Crystallography Open Database", "slab": {"atoms": 30, "thickness_A": 16.1, "surface_cell": {"a": 6.57, "b": 6.57, "gamma": 60.0}}}, "ground_state": {"method": "r²SCAN", "program": "dft", "energy_above_hull_meV_per_atom": 0, "magnetic_order": "none"}, "notes_on_the_results": {"notes": ["Another cut of this face gives 1.92 J/m².", "The remaining notes are on the crystal's structure and ground state.", "Its volume ends 5% larger than in the measured structure from which it began, which is beyond the usual error."]}, "run_times": {"this_property": ["The learned potential PET-OMat, first guess at the structure, which DFT may not use (5 atoms): 7 s on 4 vCPUs (AMD EPYC).", "The learned potential PET-OMat, screening and relaxations of candidate slabs, 3 runs (at most 112 atoms): from 35 s (1 face) to 2.0 min (7 faces) on 16 vCPUs, summing to 3.2 min.", "r²SCAN relaxation in a fixed cell, 4 runs (cell with vacuum): from 13 s (15 atoms, 64 k-points, 5 steps) to 85 s (60 atoms, 24 k-points, 6 steps) on 16 vCPUs (AMD EPYC), summing to 3.2 min.", "r²SCAN single point, 4 runs: from 13 s (5 atoms, 2,016 k-points) to 29 s (15 atoms, 144 k-points, cell with vacuum) on 4 vCPUs (AMD EPYC), summing to 93 s.", "r²SCAN single point, 4 runs: from 26 s (10 atoms, 1,125 k-points) to 67 s (60 atoms, 45 k-points, cell with vacuum) on 16 vCPUs (AMD EPYC), summing to 2.9 min.", "Together these used 2.6 vCPU-hours.", "These runs were for 4 cuts of its faces together."]}}